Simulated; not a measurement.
{"formula": "Ta3VB8", "space_group": "P6/mmm", "property": "magnetic ground state among collinear orders", "method": {"name": "r²SCAN", "program": "dft", "known_error": "On metals of V to Ni other than oxides and halides in our tests, it told rightly whether a magnet has a net moment or is an antiferromagnet in 82 of 96, made strong magnets' net moments 14% too large on average, and gave moments to 13 of 22 that have no magnetic order."}, "notes": ["The moments are spins alone, and a site's is that within a sphere whose radius is about 0.4 of its atom's shortest bond.", "The values with spin–orbit coupling rest on a further run, with no atom moved and the spins started along c. All the others leave it out."], "values": {"magnetic_order": "antiferromagnetic", "kind_of_order_is_decided_in_this_method": false, "net_moment_μB_per_formula_unit": 0.0, "site_moments_μB": {"V": [0.26, -0.26]}, "with_spin_orbit": {"sizes_of_spin_moments_μB": {"V": 0.37}}, "without_it_on_the_same_k_points": {"sizes_of_spin_moments_μB": {"V": 0.37}}}, "structure": {"cell": {"a": 3.068, "c": 12.931}, "sites": [["Ta", "1a", 0, 0, 0], ["Ta", "2e", 0, 0, 0.2572], ["V", "1b", 0, 0, 0.5], ["B", "4h", "1/3", "2/3", 0.1289], ["B", "4h", "1/3", "2/3", 0.385]], "relaxed_in": "r²SCAN", "starting_structure": "a calculated one, made by putting other elements into a structure from the Materials Project or the Crystallography Open Database and relaxing it with the learned potential PET-OMat"}, "ground_state": {"method": "r²SCAN", "program": "dft", "energy_above_hull_meV_per_atom": 53}, "notes_on_the_results": {"notes": ["The magnetic order is undecided, since the lowest states are too close to rank with confidence. The values are for one of them. Spins are opposed in 2/3 of the V–V pairs at 3.07 Å. The spins form alternating (100) layers, 2.7 Å apart. Only some starts reach its moments, and DFT often gives such a metal moments that the real one lacks, so this one's may not be real.", "This is the lowest state found from six collinear starts. With the full k-points, and relaxed only where that promised a gain, this state lies 0.6 meV per V below the state without moments."]}}